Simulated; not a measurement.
{"formula": "Zn4TeSe3", "space_group": "R3m", "property": "effective masses", "method": {"name": "r²SCAN+rVV10 without spin–orbit coupling or phonons, as the bare bands' conductivity masses, averaged over each edge's carriers at 300 K", "program": "The DFT code and BoltzTraP2 26.3.1", "known_error": "In our tests against HSE06 with spin–orbit coupling, r²SCAN's mean masses were 8% off for the electrons of 12 semiconductors and 13% off for the holes of nine, which were mostly too light."}, "notes": ["A carrier's mass is the harmonic mean over directions.", "The distance to the next band is the least at one k-point, among the states within 0.1 eV of the edge.", "Spin–orbit coupling on its heavy atoms can change the masses markedly.", "Spin–orbit coupling splits a degenerate valence top, and can make the holes' density-of-states mass lighter.", "Values are capped at 50 mₑ. A heavier mass is only rough, and the interpolation's noise can make it far too light.", "The remaining notes are on the crystal's structure and ground state.", "Without spin–orbit coupling, a narrow gap in r²SCAN+rVV10 of a compound of Sb, Te, Hg or Tl can be too wide as well as too narrow.", "With spin–orbit coupling a gap in r²SCAN+rVV10 is usually too narrow, so it needn't be nearer the real one than the gap without."], "values": {"electron_mass_mₑ": 0.13, "electron_masses_by_direction_mₑ": {"in the ab plane": 0.13, "along c": 0.13}, "electron_density_of_states_mass_mₑ": 0.13, "effective_density_of_conduction_states_at_300_K_per_cm3": 1.1e+18, "conduction_bottom_at": "Γ", "distance_to_the_next_conduction_band_eV": 0.86, "hole_mass_mₑ": 0.65, "hole_masses_by_direction_mₑ": {"in the ab plane": 0.44, "along c": "over 50"}, "hole_density_of_states_mass_mₑ": 1.7, "effective_density_of_valence_states_at_300_K_per_cm3": 5.7e+19, "valence_top_at": "Γ", "distance_to_the_next_valence_band_eV": 0.0}, "structure": {"cell": {"a": 4.069, "c": 39.845}, "sites": [["Zn", "3a", 0, 0, 0], ["Zn", "3a", 0, 0, 0.2418], ["Zn", "3a", 0, 0, 0.4942], ["Zn", "3a", 0, 0, 0.7469], ["Te", "3a", 0, 0, 0.3076], ["Se", "3a", 0, 0, 0.061], ["Se", "3a", 0, 0, 0.5556], ["Se", "3a", 0, 0, 0.8083]], "relaxed_in": "r²SCAN+rVV10", "starting_structure": "a calculated one from the Alexandria database"}, "ground_state": {"method": "r²SCAN+rVV10", "program": "dft", "energy_above_hull_meV_per_atom": 23, "magnetic_order": "none"}, "notes_on_the_results": {"notes": ["Holes, whose edge lies at Γ: 0.44 mₑ in the ab plane and 75 along c, with a harmonic mean of 0.65. Their density-of-states mass, with all bands and valleys, is 1.74 mₑ. Two bands meet at the edge."]}, "run_times": {"this_property": ["r²SCAN+rVV10 single point with band energies, 4 runs (8 atoms, 64 k-points): from 16 s (bands at 1 k-point) to 32 s (bands at 84 k-points) on 4 vCPUs (AMD EPYC), summing to 93 s.", "r²SCAN+rVV10 single point with band energies, 3 runs (8 atoms, 64 k-points): from 13 s (bands at 117 k-points) to 47 s (bands at 320 k-points) on 16 vCPUs, summing to 1.7 min.", "BoltzTraP2, band interpolation and Boltzmann transport (8 atoms, 3 bands, 278 irreducible k-points): 11 s on 4 vCPUs (Intel Xeon).", "Together these used 34 vCPU-minutes."]}}